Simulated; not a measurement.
{"film": "TiSi", "face": "TiSi(210)", "precursor": "Ti(C6H6)2", "co_reactants": ["SiCl4", "H2"], "abbreviations": {"C6H6": "benzene, C6H6"}, "about": "A calculated cycle of thermal atomic layer deposition (ALD), in growth on one face of the film itself, so it says nothing of nucleation on another material. Its values are calculated, and use a measurement only where they say so. The precursor and the process may never have been tried, and volatility wasn't calculated. * marks an adsorbed species, (g) a gas and (s) a solid. Formulas show which atoms are joined, and no multiple bonds.", "caveat": "In rev-vdW-DF2's tests of this slab with Cl, CO and an adatom, a finer k-mesh than the energies' moved an energy of adsorption by up to 0.005 eV (0.3%), a wider cell (where the site was the same) by 0.006 eV (0.4%), and more held layers by 0.03 eV (1.6%), where the percentages are of those energies' mean size.", "series": ["Thermal ALD on TiSi(210) with SiCl4 and then H2, in which the metal's precursor changes", "Thermal ALD on TiSi(210) from Ti(C6H6)2, in which the co-reactant changes", "Thermal ALD from Ti(C6H6)2 and SiCl4 and then H2, in which the film or its face changes"], "conditions": "Ti(C6H6)2 at 10 Pa for 2 s, then SiCl4 at 100 Pa for 10 s, then H2 at 100 Pa for 10 s, each followed by 5 s in vacuum.", "method": {"slab": "The slab was cut from the crystal at rev-vdW-DF2's lattice (a = 6.520, b = 3.632, c = 4.994 Å), and is 8.2 Å thick, with its lowest 56% of atoms held and Si outermost. In rev-vdW-DF2 it had the lowest surface energy of 38 endings of 9 low-index faces that aren't polar, each in its smallest cell, at chemical potentials midway between those of the film's equilibria with its two neighbouring solids.", "dft": "Plane-wave PAW DFT in our DFT code. Each adsorbed fragment and each step was calculated alone on a slab about 11 to 14 Å wide. Learned potentials proposed poses and paths, and rev-vdW-DF2 gave the structures and the adsorbates' harmonic vibrations. r²SCAN+rVV10, optB88-vdW and RPBE are single points on those. optB88-vdW is close kin to rev-vdW-DF2, so their agreement shows little. RPBE has no dispersion, and can leave a molecule unbound on those structures, which acts as a false barrier to its landing, so its kinetics means little for bulky precursors.", "network": "The steps were listed by rule: the loss of each ligand, the scissions of small fragments, chosen transfers of H and of ligands, and the ways to volatile products. A step outside that list may be faster. A metal complex or silane that any of our cycles doses is taken only in the pose in which it lands, even where a step makes it on the face. Some have a form that is lower by 0.2 to about 2 eV, so such a step can be far too slow. A larger ligand breaks down only by the one or two routes that a rough search with the learned potential PET-MAD found easiest, and takes H in one order. That choice matters: for one Ru precursor, adding other cycles' carbon fragments cut the growth 7 to 600 times, and the precursor's own deposition thousands of times.", "rates": "Harmonic transition-state theory, on the adsorbates' own modes less a saddle's lowest, with those under 50 cm⁻¹ raised to that, and ideal gases with their full entropy. There's no tunnelling, and equivalent paths count once. Diffusion and a molecule's landing in its adsorbed state are assumed to have no barrier. An atom joins or leaves a solid, with no barrier, as a bare adatom. On a flat face a lone one usually lies well above the solid, so the last ligand may leave more easily at a real step or island. A metal atom can also do so with one of the face's O, as at a kink, and in a further run with one halogen. Either can give etching, which may or may not be real. Where DFT's layers of a compound film's own elements, or of Al or Zn, gather into islands, atoms also pass straight between those and the solids, which can speed etching as well as growth, though a step's values are a lone adatom's. Other atoms first have to leave theirs.", "simulation": "Our own mean-field rate equations, with 15 sites a nm² and nothing fitted to measurements, ran from the clean face for up to 100 cycles. Residues can go on building up for thousands, so even a growth that isn't marked as still changing may later fall, or stop. By-products never return, one with a metal, Si or B but no C or H leaves no faster than its vapour pressure in that functional allows (where it isn't also a reactant, and the calculated solids and 100 Pa of O2 can make it up; RPBE's is often many powers of ten above the others', and can give false etching), and the face keeps its structure. In a cycle, residues stay on top and block the face, and a solid that their chemical potentials favour is only noted. The precursor was also run by itself, on the steps that all its cycles on this face share, and once more with its metal's carbides, nitrides, oxides and phosphides free to grow and one atomic layer of the film within reach. Any carbon of its own can also become graphite, with no barrier, in a third such run, and in no other. In those three its own O, and its N except on a nitride, are crowded as its other fragments are. No other solid has a surface of its own, so the model can miss the growth of an oxide that ends a real window. The cycles ended sooner only where they repeated exactly, or were very slow to integrate. Any others are marked as still changing if their deposit varied by over 5% plus 0.005 atoms a nm² in the last 30, unless they swing. A swing's mean can depend on the time steps. The metal and each calculated compound of the film's two elements can grow, with no barrier to nucleation or to mixing, though a bare metal atom reaches a compound only through its pure solid, and one atomic layer of the earlier film can react in each cycle, or in the whole of a reactant's run by itself. Many windows rest on that depth. Si or B that nothing takes up stays adsorbed, so its dose limits itself by assumption. Bare foreign adatoms that are under 1e-20 a site name no solid, unless the face also holds islands of them, or bare carbon chains.", "crowding": "A fragment's binding weakens as in DFT's layers of it, or of one with the same two or more atoms other than H, and steeply beyond the densest, which a small cell can make too sharp for a large ligand. Any other, and NH3, is raised by the layer's spreading pressure times its van der Waals footprint, and if it's volatile by at most its binding. Any attraction in DFT's layers is left out, unless single atoms gather into islands. A gas with a calculated vapour pressure counts as volatile above 1e-4 Pa, a sharp switch that can itself start or stop the growth. Only this cycle's own layers lend their curves, so another cycle on this face may crowd the same fragment differently. A molecule that may lie on top of the layer takes almost no room, so one that evaporates slowly can pile up past a layer. A metal complex's saddle is raised as its reactants are, and any other by the mean of its two sides. There are no hydrogen bonds between unlike species, so NH3 and H2O are hindered too much. In 5678 of our rev-vdW-DF2 calculations of a fragment or a saddle in a layer of another, made after this rule was chosen, the mean rise was 0.52 eV, and 0.80 eV by this rule, whose mean error was 0.50 eV (77% of the rises' mean size). 40% of those layers were of O, CO, Cl or F, and 75% on pure metals. A full layer can jam, since a step's products need their whole size in it, which can give a false lack of growth. Growth can be very sensitive to those sizes: making one residue 7% smaller cut one cycle's a hundredfold, and giving fragments that differ only in H their own sizes, in place of one, moved some onsets by over 200 K, in several functionals alike. The model also assumes that H crowds only H, that bare metal atoms crowd only each other, that a co-reactant's own O, N, halogen, Si, B, Al or Zn species crowd only each other (but for O beside a halide or oxide precursor), and that all the rest crowd each other. In DFT's layers those groups do crowd each other. The assumption stands in for a real layer's defects and for reactions on top of it, so the groups' amounts can add up to more than a real face holds. One further run has a single group. Where a layer was calculated in two cells, and its lone fragment binds more strongly in the wider one than in the narrower, that gain is left out, as is any smaller repulsion."}, "checks_against_measurements": ["This model missed our pass mark against published processes (70% of each outcome right, and temperatures within 50 K, better than guessing their median and 75% in order). So did an earlier version, whose cases guided its changes. It ran at its own doses, on flat faces, and is fitted to no case, but wasn't built blind to any. Growth counted, self-limited or not, at any temperature that the paper tried, unless one foreign solid stayed favoured. The figures are rev-vdW-DF2's. Its new cases are too few for a pass. Of 6 processes that grew the metal, it grew it in 3, but all of those are just old cases with one more dose. In 6 that grew an oxide or a nitride, it grew no metal, but nothing else either. For 7 precursors, its temperatures of decomposition were a mean 219 K from the published ones (42% of the absolute temperature; +162 K with its sign), or 120 K (23%; +40 K) if their carbon can become graphite, against 85 K for guessing their median. Many of the published ones are only upper bounds, and one is disputed. On the old cases, which are no test of the changes, it grew the metal in 19 of the 24 that did (RPBE in 4, and rev-vdW-DF2 in 2 if every adsorbate crowds every other), and wrongly in 3 of the 11 that didn't. It was off by 78 K (16%; +58 K) in 18 lowest reported temperatures of growth, against 47 K for guessing, and by 267 K (50%; +255 K) in 8 of decomposition, or 126 K (24%; +37 K) with graphite, against 86 K. Temperatures outside 50 to 650 °C count as those ends, and without graphite 9 of the 15 precursors didn't decompose below 650 °C. Most of the processes that grew the metal burn the ligands of Ru, Rh or Ir, and none confirms the model's growth from a chloride, or of a silicide or an aluminide.", "The model also missed our pass mark on published processes for Co, Cu, Ni, Pt, W and four nitrides, with no silicide or aluminide among them. They were listed beforehand, but the model was then changed after runs on closely related cycles, and a few weren't calculated. In rev-vdW-DF2 it grew the metal in 13 of 15 that did (7 if every adsorbate crowds every other, and 4 in RPBE), though two of those were only a Cu precursor's own decomposition. The count stayed at 13 until more of nitrogen's steps were added, which made it 14, but that came after these results had been seen, so the gain is no test. It grew the metal in just 2 of 12 more that had been set aside as poorer tests. It grew a conducting nitride in 2 of 10 that did, and only from 450 °C. Of 28 that gave an oxide, another nitride or nothing, it wrongly grew the conductor in 11 (4 with that crowding), and nothing in 14. With O₂ or O₃ as the only co-reactant, all 12 processes of Co, Cu, Ni and W really gave oxides, but it gave the metal in 7. It was off by a mean 122 K (23% of the absolute temperature; +89 K with its sign) in 11 lowest reported temperatures of growth, most of all on the nitrides, against 79 K for guessing their median. In 11 temperatures of decomposition, many only bounds and none on Cu or Ni, it was off by 264 K (51%; +264 K), or 135 K (26%; +84 K) with graphite, against 66 K. Those figures count as 650 °C the 2 that didn't grow below that, and the 7 that didn't decompose (1 with graphite).", "Against the tabulated enthalpies of 26 whole reactions of 12 precursors (halides, carbonyls and RuO₄), for each molecule of precursor, the mean absolute error was 1.57 eV (47% of the mean size) in rev-vdW-DF2, 1.59 (47%) in r²SCAN+rVV10, 1.94 (57%) in optB88-vdW and 1.76 (52%) in RPBE. Every one was too far uphill in every method, so the methods' spread doesn't show this error. VASP repeated three of them in all but RPBE, and was a further 0.05 to 0.36 eV uphill (2% to 13% of the error). In rev-vdW-DF2, 93 differences between them of over 0.3 eV (5.1 on average) were 15% off, and 95% had the right sign. So rev-vdW-DF2 missed our pass mark (0.5 eV and 15%). For 3 that burn two precursors' ligands, the mean absolute error was 5.53 eV (8.9% of the mean size) in rev-vdW-DF2, 4.46 (7.1%) in r²SCAN+rVV10, 5.67 (9.1%) in optB88-vdW and 4.88 (7.8%) in RPBE. So rev-vdW-DF2 missed our pass mark (the same).", "Against 15 barriers of small molecules on Ru, Rh, Ir and NiAl, derived from measurements (three are those of functionals that match molecular beams, one of them RPBE), the mean absolute error was 0.41 eV (46% of the mean size) in rev-vdW-DF2, 0.50 (55%) in r²SCAN+rVV10, 0.35 (39%) in optB88-vdW and 0.16 (18%) in RPBE. On average rev-vdW-DF2 put the 7 from the gas 0.56 eV (77%) too low, the 5 splittings on the surface 0.29 eV (31%) too low and the 3 recombinations 0.28 eV (22%) too high. In rev-vdW-DF2, 29 differences between them of over 0.2 eV (0.87 on average) were 58% off, and 86% had the right sign. So rev-vdW-DF2 missed our pass mark (0.2 eV and 25%, with differences under 50% off and 85% right in sign). RPBE met it. Trends between faces are barely tested. No measured case had a halogen, a precursor or a large ligand, or was on Mo or a silicide.", "Against 9 binding energies of H, O and small molecules on Ru, Rh and Ir, derived from measurements, the mean absolute error was 0.33 eV (29% of the mean size) in rev-vdW-DF2, 0.49 (43%) in r²SCAN+rVV10, 0.33 (29%) in optB88-vdW and 0.29 (25%) in RPBE. In rev-vdW-DF2, all of them were too strong. RPBE's error is mostly that of NH₃ and two alkanes, which it binds too weakly or not at all. In rev-vdW-DF2, 7 differences between them of over 0.2 eV (0.61 on average) were 25% off, and 100% had the right sign. So rev-vdW-DF2 missed our pass mark (0.2 eV and 25%, with differences under 50% off and 85% right in sign). Trends between faces are barely tested. No measured case had a halogen, a precursor or a large ligand, or was on Mo or a compound."], "this_network": {"fragments": 75, "steps": {"with a saddle": 89, "with no saddle on their lowest proposed path": 1, "with an estimated top": 2, "dropped, since a fragment of theirs falls apart by itself": 1}, "layers": 13}, "how_steps_are_given": "Each functional's list is the reaction energy and the barrier (electronic, in eV), and log10 of the rate constant per second at 200, 300 and 400 °C. All are for the bare face, and count from reactants that lie apart, so crowding changes them. A rate is the constant times each reactant's coverage, and a landing's is for one site at its dose's pressure. The bonds and the prefactor are rev-vdW-DF2's, and the prefactor goes with the electronic barrier at 300 °C. The lists of fastest steps rank only scissions, chosen transfers and desorption, and not additions or most other reverse steps, which may be faster.", "cycle": {"simulation": "rev-vdW-DF2's at 400 °C", "outcome": "self-limited growth, with solid TiC favoured", "its last cycle's balance for each Ti atom, to two figures, without traces but with side reactions, which an endless supply of gas can make huge": "Ti(C6H6)2(g) + 8.4 SiCl4(g) + 10 H2(g) → 0.032 Ti5Si4(s) + 0.83 TiSi(s) + 1.9 C6H6(g) + 7.4 SiCl2(g) + 0.22 C2H4(g) + 0.087 C2H2(g) + 0.66 CH4(g) + 19 HCl(g)", "route": "One closed route along that cycle's net flows, for one unit of TiSi. Others run beside it, so its net reaction needn't be the balance.", "net": {"reaction": "Ti(C6H6)2(g) + SiCl4(g) + 2 H2(g) → TiSi(s) + 2 C6H6(g) + 4 HCl(g)", "electronic energy, and free energy at 200, 300 and 400 °C with each gas at 1 bar, in eV": {"rev-vdW-DF2": [1.52, 0.1, -0.19, -0.49], "r²SCAN+rVV10": [1.72, 0.3, 0.01, -0.29], "optB88-vdW": [1.71, 0.3, 0.0, -0.3], "RPBE": [0.81, -0.6, -0.9, -1.19]}, "agreement": "The functionals disagree on the sign at 300 °C, where they differ by up to 0.91 eV, or 331% of its mean size.", "by_other_methods": {"about": "Enthalpy at 298 K, partly from measurement. The gases and the solid's free atoms are in each method, in Gaussians, with rev-vdW-DF2's vibrations. The atoms condense by their elements' measured enthalpies of sublimation (CRC Handbook, 2000), and a compound forms from its elements in rev-vdW-DF2. It has no spin–orbit coupling, whose lowering of a heavy atom would put deposition further downhill. No rate or simulation uses it. Against the tabulated enthalpies of 12 reductions of gaseous halides and oxides by H₂, the mean absolute error was 0.46 eV (20% of the mean size) in ωB97M-V, 0.55 (23%) in ωB97M(2) and 0.35 (15%) in CCSD(T). So ωB97M-V missed our pass mark (0.5 eV and 15%). On the 26 reactions by which the slabs' methods were checked, the mean absolute error was 0.72 eV (21% of the mean size) in ωB97M-V, 0.85 (25%) in ωB97M(2) and 0.32 (9.4%) in CCSD(T). On the 3 that burn ligands, the mean absolute error was 1.68 eV (2.7% of the mean size) in ωB97M-V, 1.68 (2.7%) in ωB97M(2) and 0.32 (2.1%) in CCSD(T) (on the 1 that gave a value). No scored case had Rh or Ir.", "enthalpy_at_25_°C_eV": {"CCSD(T)": 1.51, "ωB97M-V": 0.68, "ωB97M(2)": 1.37}}}, "doses": [{"dose": "Ti(C6H6)2", "sum": "Ti(C6H6)2(g) → Ti(cyclo[CCHCHCHCHCH])* + CCHCHCHCC* + 2 H2(g)", "steps": [{"step": "Ti(C6H6)2(g) → Ti(C6H6)2*", "rev-vdW-DF2": [-1.03, 0.0, 3.8, 3.7, 3.7], "r²SCAN+rVV10": [-1.09, 0.0, 3.8, 3.7, 3.7], "optB88-vdW": [-1.11, 0.0, 3.8, 3.7, 3.7], "RPBE": [0.09, 0.09, -1.6, -1.2, -0.8]}, {"step": "Ti(C6H6)2* → Ti(cyclo[CCHCHCHCHCH])(C6H6)* + H*", "rev-vdW-DF2": [-0.67, 0.26, 10.1, 10.3, 10.4], "r²SCAN+rVV10": [-0.58, 0.38, 8.8, 9.3, 9.6], "optB88-vdW": [-0.49, 0.39, 8.6, 9.1, 9.4], "RPBE": [0.49, 1.09, 1.2, 3.0, 4.2], "bonds_at_the_saddle": "C–H 1.46 Å", "log10_prefactor": 12.6}, {"step": "Ti(cyclo[CCHCHCHCHCH])(C6H6)* → Ti(C6H6)* + cyclo[CCHCHCHCHCH]*", "rev-vdW-DF2": [0.04, 0.35, 8.5, 9.2, 9.6], "r²SCAN+rVV10": [-0.05, 0.35, 8.5, 9.1, 9.6], "optB88-vdW": [-0.07, 0.32, 8.7, 9.4, 9.8], "RPBE": [-0.43, 0.31, 8.8, 9.5, 9.9], "bonds_at_the_saddle": "Ti–C 3.23 Å", "log10_prefactor": 12.2}, {"step": "Ti(C6H6)* → Ti(cyclo[CCHCHCHCHCH])* + H*", "rev-vdW-DF2": [-0.08, 1.06, 2.8, 4.5, 5.7], "r²SCAN+rVV10": [-0.05, 1.14, 1.9, 3.8, 5.2], "optB88-vdW": [0.06, 1.11, 2.3, 4.1, 5.4], "RPBE": [0.33, 1.15, 1.8, 3.7, 5.1], "bonds_at_the_saddle": "C–H 1.71 Å", "log10_prefactor": 13.8}, {"step": "cyclo[CCHCHCHCHCH]* → cyclo[CCCHCHCHCH]* + H*", "rev-vdW-DF2": [0.36, 0.97, 4.4, 6.0, 7.1], "r²SCAN+rVV10": [0.41, 1.06, 3.4, 5.1, 6.4], "optB88-vdW": [0.44, 1.01, 4.0, 5.6, 6.7], "RPBE": [0.45, 0.95, 4.6, 6.1, 7.2], "bonds_at_the_saddle": "C–H 1.68 Å", "log10_prefactor": 14.4}, {"step": "cyclo[CCCHCHCHCH]* → CCHCHCHCHC*", "rev-vdW-DF2": [-0.08, 1.04, 2.7, 4.5, 5.8], "r²SCAN+rVV10": [-0.1, 1.18, 1.2, 3.3, 4.8], "optB88-vdW": [-0.04, 1.09, 2.2, 4.1, 5.4], "RPBE": [0.34, 1.28, 0.1, 2.4, 4.0], "bonds_at_the_saddle": "C–C 1.90 Å", "log10_prefactor": 13.6}, {"step": "CCHCHCHCHC* → CCHCHCHCC* + H*", "rev-vdW-DF2": [0.48, 1.33, 0.8, 3.0, 4.6], "r²SCAN+rVV10": [0.55, 1.43, -0.2, 2.2, 3.9], "optB88-vdW": [0.51, 1.41, 0.0, 2.3, 4.0], "RPBE": [0.61, 1.41, 0.0, 2.3, 4.0], "bonds_at_the_saddle": "C–H 1.63 Å", "log10_prefactor": 14.7}, {"step": "2 H* → H2*", "times": "2", "rev-vdW-DF2": [0.11, 0.74, 6.3, 7.6, 8.5], "r²SCAN+rVV10": [0.14, 0.79, 5.8, 7.2, 8.2], "optB88-vdW": [0.07, 0.74, 6.3, 7.6, 8.6], "RPBE": [-0.01, 0.69, 6.8, 8.0, 8.9], "bonds_at_the_saddle": "H–H 1.36 Å", "log10_prefactor": 14.1}, {"step": "H2* → H2(g)", "times": "2", "rev-vdW-DF2": [0.38, 0.38, 11.3, 11.9, 12.2], "r²SCAN+rVV10": [0.42, 0.42, 10.9, 11.5, 12.0], "optB88-vdW": [0.36, 0.36, 11.6, 12.1, 12.4], "RPBE": [0.17, 0.17, 13.0, 13.1, 13.1], "log10_prefactor": 15.2}]}, {"dose": "SiCl4", "sum": "1/5 Ti5Si4(s) + SiCl4(g) → TiSi(s) + 4 Cl* + 4/5 Si*", "steps": [{"step": "SiCl4(g) → SiCl4*", "rev-vdW-DF2": [-0.57, 0.0, 4.8, 4.8, 4.7], "r²SCAN+rVV10": [-0.58, 0.0, 4.8, 4.8, 4.7], "optB88-vdW": [-0.66, 0.0, 4.8, 4.8, 4.7], "RPBE": [0.23, 0.23, -1.1, -0.4, 0.1]}, {"step": "SiCl4* → SiCl3* + Cl*", "rev-vdW-DF2": [-1.75, 0.35, 8.7, 9.4, 9.8], "r²SCAN+rVV10": [-1.56, 0.41, 8.0, 8.8, 9.3], "optB88-vdW": [-1.73, 0.35, 8.7, 9.3, 9.8], "RPBE": [-1.22, 0.51, 6.9, 7.9, 8.6], "bonds_at_the_saddle": "Cl–Si 2.11 Å", "log10_prefactor": 12.4}, {"step": "SiCl3* → SiCl2* + Cl*", "rev-vdW-DF2": [-0.13, 0.12, 11.6, 11.8, 12.0], "r²SCAN+rVV10": [-0.04, 0.17, 11.1, 11.4, 11.6], "optB88-vdW": [-0.14, 0.1, 11.8, 12.0, 12.1], "RPBE": [-0.04, 0.12, 11.6, 11.8, 12.0], "bonds_at_the_saddle": "Si–Cl 2.85 Å", "log10_prefactor": 12.9}, {"step": "SiCl2* → SiCl* + Cl*", "rev-vdW-DF2": [0.0, 0.14, 11.4, 11.7, 11.8], "r²SCAN+rVV10": [0.02, 0.24, 10.4, 10.8, 11.1], "optB88-vdW": [-0.06, 0.11, 11.8, 12.0, 12.1], "RPBE": [-0.08, 0.17, 11.1, 11.4, 11.6], "bonds_at_the_saddle": "Cl–Si 2.88 Å", "log10_prefactor": 12.9}, {"step": "SiCl* → Cl* + Si*", "rev-vdW-DF2": [-0.25, 0.12, 11.6, 11.8, 12.0], "r²SCAN+rVV10": [-0.33, 0.16, 11.2, 11.5, 11.7], "optB88-vdW": [-0.25, 0.14, 11.4, 11.7, 11.8], "RPBE": [-0.32, 0.16, 11.2, 11.5, 11.7], "bonds_at_the_saddle": "Si–Cl 2.63 Å", "log10_prefactor": 12.9}, {"step": "Ti5Si4(s) + Si* → 5 TiSi(s)", "times": "1/5", "reaction_energy_eV": {"rev-vdW-DF2": -0.77, "r²SCAN+rVV10": -0.93, "optB88-vdW": -0.72, "RPBE": -0.78}}]}, {"dose": "H2", "sum": "Ti(cyclo[CCHCHCHCHCH])* + CCHCHCHCC* + 4 H2(g) + 4 Cl* + 4/5 Si* → 1/5 Ti5Si4(s) + 2 C6H6(g) + 4 HCl(g)", "steps": [{"step": "Ti(cyclo[CCHCHCHCHCH])* → Ti* + cyclo[CCHCHCHCHCH]*", "rev-vdW-DF2": [1.95, 2.17, -9.7, -5.6, -2.7], "r²SCAN+rVV10": [1.89, 2.15, -9.5, -5.4, -2.5], "optB88-vdW": [1.78, 1.98, -7.7, -4.0, -1.3], "RPBE": [1.75, 2.01, -8.0, -4.2, -1.5], "bonds_at_the_saddle": "Ti–C 3.07 Å", "log10_prefactor": 13.5}, {"step": "H2(g) → H2*", "times": "4", "rev-vdW-DF2": [-0.38, 0.0, 5.8, 5.7, 5.7], "r²SCAN+rVV10": [-0.42, 0.0, 5.8, 5.7, 5.7], "optB88-vdW": [-0.36, 0.0, 5.8, 5.7, 5.7], "RPBE": [-0.17, 0.0, 5.1, 5.0, 5.0]}, {"step": "H2* → 2 H*", "times": "4", "rev-vdW-DF2": [-0.11, 0.64, 7.4, 8.4, 9.1], "r²SCAN+rVV10": [-0.14, 0.65, 7.3, 8.3, 9.0], "optB88-vdW": [-0.07, 0.67, 7.1, 8.1, 8.8], "RPBE": [0.01, 0.71, 6.7, 7.8, 8.6], "bonds_at_the_saddle": "H–H 1.36 Å", "log10_prefactor": 14.0}, {"step": "CCHCHCHCC* + H* → CCHCHCHCHC*", "rev-vdW-DF2": [-0.48, 0.86, 4.6, 6.2, 7.2], "r²SCAN+rVV10": [-0.55, 0.88, 4.4, 6.0, 7.1], "optB88-vdW": [-0.51, 0.9, 4.1, 5.8, 6.9], "RPBE": [-0.61, 0.8, 5.2, 6.7, 7.7], "bonds_at_the_saddle": "C–H 1.63 Å", "log10_prefactor": 13.7}, {"step": "CCHCHCHCHC* → cyclo[CCCHCHCHCH]*", "rev-vdW-DF2": [0.08, 1.12, 2.1, 4.2, 5.6], "r²SCAN+rVV10": [0.1, 1.28, 0.4, 2.8, 4.4], "optB88-vdW": [0.04, 1.13, 2.0, 4.1, 5.6], "RPBE": [-0.34, 0.95, 4.0, 5.7, 6.9], "bonds_at_the_saddle": "C–C 1.90 Å", "log10_prefactor": 14.0}, {"step": "cyclo[CCCHCHCHCH]* + H* → cyclo[CCHCHCHCHCH]*", "rev-vdW-DF2": [-0.36, 0.6, 6.8, 8.0, 8.7], "r²SCAN+rVV10": [-0.41, 0.65, 6.3, 7.6, 8.4], "optB88-vdW": [-0.44, 0.57, 7.2, 8.3, 9.0], "RPBE": [-0.45, 0.5, 8.0, 8.9, 9.5], "bonds_at_the_saddle": "C–H 1.68 Å", "log10_prefactor": 13.3}, {"step": "cyclo[CCHCHCHCHCH]* + H* → C6H6*", "times": "2", "rev-vdW-DF2": [-0.13, 1.06, 3.0, 5.0, 6.4], "r²SCAN+rVV10": [-0.13, 1.11, 2.4, 4.5, 6.0], "optB88-vdW": [-0.23, 1.01, 3.5, 5.4, 6.7], "RPBE": [-0.58, 0.54, 8.5, 9.5, 10.2], "bonds_at_the_saddle": "C–H 1.72 Å", "log10_prefactor": 14.3}, {"step": "C6H6* → C6H6(g)", "times": "2", "rev-vdW-DF2": [0.65, 0.65, 9.1, 10.1, 10.8], "r²SCAN+rVV10": [0.69, 0.69, 8.6, 9.7, 10.4], "optB88-vdW": [0.73, 0.73, 8.2, 9.4, 10.1], "RPBE": [-0.22, 0.0, 13.0, 13.1, 13.1], "log10_prefactor": 15.7}, {"step": "Cl* + H* → HCl*", "times": "4", "rev-vdW-DF2": [1.24, 1.25, 0.2, 2.6, 4.3], "r²SCAN+rVV10": [1.26, 1.26, 0.0, 2.5, 4.2], "optB88-vdW": [1.28, 1.29, -0.3, 2.2, 4.0], "RPBE": [1.12, 1.13, 1.5, 3.7, 5.2], "bonds_at_the_saddle": "Cl–H 1.31 Å", "log10_prefactor": 13.6}, {"step": "HCl* → HCl(g)", "times": "4", "rev-vdW-DF2": [0.47, 0.47, 9.9, 10.6, 11.1], "r²SCAN+rVV10": [0.51, 0.51, 9.5, 10.3, 10.8], "optB88-vdW": [0.49, 0.49, 9.7, 10.5, 11.0], "RPBE": [0.07, 0.07, 13.0, 13.1, 13.1], "log10_prefactor": 14.8}, {"step": "Ti* → Ti(s)", "reaction_energy_eV": {"rev-vdW-DF2": -1.12, "r²SCAN+rVV10": -0.99, "optB88-vdW": -1.12, "RPBE": -1.08}}, {"step": "1/2 Ti(s) + Si* → 1/2 TiSi2(s)", "times": "2", "reaction_energy_eV": {"rev-vdW-DF2": -1.04, "r²SCAN+rVV10": -1.15, "optB88-vdW": -0.98, "RPBE": -1.05}}, {"step": "5/6 TiSi2(s) → 1/6 Ti5Si4(s) + Si*", "times": "6/5", "reaction_energy_eV": {"rev-vdW-DF2": 0.4, "r²SCAN+rVV10": 0.43, "optB88-vdW": 0.32, "RPBE": 0.41}}]}]}, "competing_reactions": {"fastest_steps_of_each_reactant_and_ligand": {"Ti(C6H6)2*": [{"step": "Ti(C6H6)2* → Ti(cyclo[CCHCHCHCHCH])(C6H6)* + H*", "values": "as above"}, {"step": "Ti(C6H6)2* → Ti(C6H6)2(g)", "rev-vdW-DF2": [1.03, 1.03, 6.4, 8.1, 9.3], "r²SCAN+rVV10": [1.09, 1.09, 5.7, 7.5, 8.8], "optB88-vdW": [1.11, 1.11, 5.5, 7.4, 8.7], "RPBE": [-0.09, 0.0, 13.0, 13.1, 13.1], "log10_prefactor": 17.1}, {"step": "Ti(C6H6)2* → Ti(C6H6)* + C6H6*", "note": "Its top is the highest of several saddles.", "rev-vdW-DF2": [-0.76, 0.58, 6.1, 7.2, 7.9], "r²SCAN+rVV10": [-0.77, 0.6, 6.0, 7.0, 7.8], "optB88-vdW": [-0.79, 0.55, 6.5, 7.5, 8.1], "RPBE": [-0.53, 1.05, 1.2, 3.1, 4.4], "bonds_at_the_saddle": "Ti–C 2.35 Å", "log10_prefactor": 12.3}], "SiCl4*": [{"step": "SiCl4* → SiCl4(g)", "rev-vdW-DF2": [0.57, 0.57, 10.4, 11.2, 11.8], "r²SCAN+rVV10": [0.58, 0.58, 10.2, 11.1, 11.7], "optB88-vdW": [0.66, 0.66, 9.4, 10.4, 11.1], "RPBE": [-0.23, 0.0, 13.0, 13.1, 13.1], "log10_prefactor": 16.2}, {"step": "SiCl4* → SiCl3* + Cl*", "values": "as above"}], "H2*": [{"step": "H2* → H2(g)", "values": "as above"}, {"step": "H2* → 2 H*", "values": "as above"}], "C6H6*": [{"step": "C6H6* → C6H6(g)", "values": "as above"}, {"step": "C6H6* → cyclo[CCHCHCHCHCH]* + H*", "rev-vdW-DF2": [0.13, 1.19, 1.9, 3.8, 5.2], "r²SCAN+rVV10": [0.13, 1.24, 1.4, 3.4, 4.8], "optB88-vdW": [0.23, 1.24, 1.4, 3.4, 4.8], "RPBE": [0.58, 1.13, 2.6, 4.4, 5.7], "bonds_at_the_saddle": "C–H 1.72 Å", "log10_prefactor": 14.3}]}, "the_precursor_alone": {"about": "One dose and purge of the precursor on the clean face at 400 °C, in rev-vdW-DF2's simulation.", "gases_given_off_less_taken_up_per_nm2": {"H2(g)": 3.9, "Ti(C6H6)2(g)": -1.7, "C2H2(g)": 0.026, "C6H6(g)": 0.025}, "left_on_each_nm2": {"Ti(cyclo[CCHCHCHCHCH])*": 1.7, "CCHCHCHCC*": 1.3, "CCC*": 0.71, "Si*": 0.31}, "one_of_its_routes": "Ti(C6H6)2(g) → Ti(cyclo[CCHCHCHCHCH])* + CCHCHCHCC* + 2 H2(g)", "steps": [{"step": "Ti(C6H6)2(g) → Ti(C6H6)2*", "values": "as above"}, {"step": "Ti(C6H6)2* → Ti(cyclo[CCHCHCHCHCH])(C6H6)* + H*", "values": "as above"}, {"step": "Ti(cyclo[CCHCHCHCHCH])(C6H6)* → Ti(C6H6)* + cyclo[CCHCHCHCHCH]*", "values": "as above"}, {"step": "Ti(C6H6)* → Ti(cyclo[CCHCHCHCHCH])* + H*", "values": "as above"}, {"step": "cyclo[CCHCHCHCHCH]* → cyclo[CCCHCHCHCH]* + H*", "values": "as above"}, {"step": "cyclo[CCCHCHCHCH]* → CCHCHCHCHC*", "values": "as above"}, {"step": "CCHCHCHCHC* → CCHCHCHCC* + H*", "values": "as above"}, {"step": "2 H* → H2*", "times": "2", "values": "as above"}, {"step": "H2* → H2(g)", "times": "2", "values": "as above"}]}, "by_thermodynamics": {"about": "Each reactant's most favourable overall reaction by itself or with the film, whatever its rate, among the calculated solids and this network's gases, by rev-vdW-DF2's free energy at 300 °C.", "Ti(C6H6)2": {"reaction": "22 TiSi(s) + Ti(C6H6)2(g) → 11 TiSi2(s) + 12 TiC(s) + 6 H2(g)", "electronic energy, and free energy at 200, 300 and 400 °C with each gas at 1 bar, in eV": {"rev-vdW-DF2": [-7.41, -11.7, -12.28, -12.86], "r²SCAN+rVV10": [-7.01, -11.31, -11.89, -12.47], "optB88-vdW": [-7.1, -11.39, -11.97, -12.55], "RPBE": [-2.75, -7.04, -7.62, -8.2]}, "agreement": "The functionals agree on the sign at 300 °C, where they differ by up to 4.66 eV, or 43% of its mean size."}, "SiCl4": {"reaction": "3 TiSi(s) + SiCl4(g) → 2 TiSi2(s) + TiCl4(g)", "electronic energy, and free energy at 200, 300 and 400 °C with each gas at 1 bar, in eV": {"rev-vdW-DF2": [-0.53, -0.69, -0.72, -0.76], "r²SCAN+rVV10": [-0.3, -0.46, -0.49, -0.52], "optB88-vdW": [-0.42, -0.58, -0.61, -0.64], "RPBE": [-0.58, -0.74, -0.77, -0.81]}, "agreement": "The functionals agree on the sign at 300 °C, where they differ by up to 0.28 eV, or 43% of its mean size."}, "H2": "none"}, "decomposition_in_the_gas": {"method": "Single points in Gaussian bases in our DFT code, on PBE0-D3(BJ) structures, for the single steps that a search with the learned potential OrbMol-v2 found likeliest. Saddles have transition-state theory's rates, and bonds that break without one a ceiling, from rejoining at every collision. The rates are for 10 Pa of the vapour in 100 Pa of N2, and are forward ones alone, so less is lost where the products rejoin. Surfaces, chains and routes of several steps aren't counted, and can be far faster. Against 5 measured rates of silanes' and aluminium alkyls' eliminations at high pressure, the rates were off by a mean factor of 18.1 in ωB97M-V, 19.8 in PBE0-D3(BJ) and 86.0 in r²SCAN-D4. As free-energy barriers, in ωB97M-V, 8 differences between them of over 0.2 eV (0.68 on average) were 29% off, and 100% had the right sign. So ωB97M-V missed our pass mark (tenfold, with differences under 50% off and 85% right in sign). No transition metal's rate was checked, nor the slowing at low pressure. These rates aren't in the simulation.", "Ti(C6H6)2": {"fastest_at_400_°C": "Ti(C6H6)2 → Ti(C6H6) + C6H6", "doubts": ["Some of these results are doubtful; see the notes after them."], "log10 of a ceiling on the calculated channels' forward rate per second at 200, 300 and 400 °C": {"ωB97M-V": [-10.7, -5.3, -1.5], "PBE0-D3(BJ)": [-13.1, -7.3, -3.2], "r²SCAN-D4": [-14.2, -8.2, -4.0], "ωB97M(2)": [-18.5, -11.7, -7.0], "CCSD(T)": [-18.9, -12.1, -7.3]}, "notes_on_the_results": {"doubts": ["The fastest channel, Ti(C6H6)2 → Ti(C6H6) + C6H6, needs a change of spin, so its real rate may be lower by many powers of ten.", "ωB97M-V's energy of Ti(C6H6)2 → Ti(C6H6) + C6H6 is 75 kJ/mol below CCSD(T)'s 360 (both electronic), so the main value is unsure.", "The energy of Ti(C6H6)2 → Ti(C6H6) + C6H6 by ωB97M(2) lies 39 kJ/mol outside the other functionals' 286 to 318 (all electronic). Either side may be wrong."]}}, "SiCl4": {"fastest_at_400_°C": "SiCl4 → SiCl3 + Cl", "log10 of a ceiling on the calculated channels' forward rate per second at 200, 300 and 400 °C": {"ωB97M-V": [-33.7, -25.2, -19.3], "PBE0-D3(BJ)": [-31.8, -23.6, -18.0], "r²SCAN-D4": [-31.6, -23.5, -17.9], "ωB97M(2)": [-33.3, -24.9, -19.1], "CCSD(T)": [-32.7, -24.4, -18.6]}}, "H2": {"fastest_at_400_°C": "H2 → 2 H", "log10 of a ceiling on the calculated channels' forward rate per second at 200, 300 and 400 °C": {"ωB97M-V": [-39.8, -31.6, -25.8], "PBE0-D3(BJ)": [-38.0, -30.1, -24.5], "r²SCAN-D4": [-39.4, -31.3, -25.6], "ωB97M(2)": [-39.8, -31.6, -25.8], "CCSD(T)": [-40.2, -31.9, -26.1]}}}}, "simulated_growth": {"about": "Simulated every 25 °C. Growth is the metal's atoms a nm² in the last cycle, and counts from 0.15. It's unlimited, as in chemical vapour deposition, if it's over 30 or if a dose of the precursor by itself still deposits over a quarter as much after 200 to 1,900 s of it, on the shared steps, which lack any traps or routes that this cycle's add. That deposit may then still be changing, by tenfold or more. What one reactant deposits otherwise is named at about that share, and etching is a net loss of the metal. Such rates assume an endless supply of gas. Self-limited growth needn't be saturated, since the cycle may clear the residues that stop a reactant by itself. A window is where growth is self-limited, the metal's share of the deposit is within 9 at.% of the film's, the precursor doesn't go on depositing with its residues, and no foreign solid is named. One is named only if it's favoured at the end of every dose (in unlimited growth, of the precursor's), among the elements and the incomplete set of compounds, nearly all binary, that were calculated. The face also has to hold over one atom a nm² of each of its foreign elements, even if only in whole ligands, so a solid may be favoured within a window too. Of several, the one that gains most for each of its atoms is named, though another may be more stable. All four functionals put every checked deposition from a halide, a carbonyl or RuO4 too far uphill, by about half of its enthalpy's mean size, so a lack of growth, or etching, may be false even where they agree.", "doubt": "At 400 to 425 °C in optB88-vdW the deposit's ratio of Si to Ti is over an eighth off 1, so some or all of it is another silicide or the metal, though it counts as TiSi. The precursor's carbon has no sink in the model's main runs, so any that stays shuts the face, and limits the growth by assumption. A lack of deposition by the precursor alone, or a window's upper end, is therefore no sign that it's stable. In the other limit, if its carbon can also become graphite with no barrier, which may be too easy, the precursor alone first goes on depositing at 425 °C in rev-vdW-DF2. Only bare C atoms and chains become graphite, so any other fragments can jam the face, and delay that by over 100 K. In rev-vdW-DF2 at 375 °C a dose converts or removes nearly all of the main solid in the one layer within reach, so with a deeper reach it might go on.", "rev-vdW-DF2": {"outcomes": {"50 to 275 °C": "no growth of TiSi, with solid TiC favoured", "300 °C": "no growth of TiSi, with solid C favoured", "325 to 350 °C": "no growth of TiSi, with solid TiC favoured", "375 °C": "no growth of TiSi, with solid TiC favoured; a dose converts or removes nearly all of the main solid within reach, so the amounts may depend on that assumed depth", "400 to 450 °C": "self-limited growth, with solid TiC favoured", "475 to 525 °C": "etching, with solid TiC favoured", "550 to 600 °C": "etching, with solid C favoured; a dose converts or removes nearly all of the main solid within reach, so the amounts may depend on that assumed depth", "625 to 650 °C": "etching; a dose converts or removes nearly all of the main solid within reach, so the amounts may depend on that assumed depth"}, "°C": [100, 150, 200, 250, 300, 350, 400], "Ti in a cycle": [0, 0, 0, 0, 0, 0.016, 0.24], "Si in a cycle": [0, 0.019, 0, 0, 0.0093, 0.034, 0.23], "Ti from the precursor alone, with no sink for its carbon": [0, 0, 0, 0, 0, 0, 0.015], "Ti from the precursor alone, if its residues can form solids, and its carbon graphite, with no barrier": [0, 0, 0, 0, 0, 0, 0.042], "still_changing_in_the_last_cycle": "175 to 200, 250 and 300 °C", "C left in broken ligands by its first dose": [21, 21, 21, 21, 21, 21, 20], "at_375_°C_where_the_cycles_give_no_growth": {"left_on_each_nm2": {"Si*": 9.2, "Ti(cyclo[CCHCHCHCHCH])*": 2.8, "CCC*": 0.17}, "most_limiting_step": "Ti(cyclo[CCHCHCHCHCH])* → Ti* + cyclo[CCHCHCHCHCH]*, in the dose and purge of SiCl4. Its barrier on the bare face is 2.17 eV. Made ten times faster both ways, it raises the growth a few cycles later from 0.068 to 0.35, the most of 33 tried that pile up no residue. Over the last 20 of 200 more cycles the mean growth is 0.35 with that haste, and 0.068 without. It makes a bare adatom, which real growth may not need."}}, "r²SCAN+rVV10": {"outcomes": {"50 to 350 °C": "no growth of TiSi, with solid SiC favoured", "375 °C": "self-limited growth, off the film's composition, with solid SiC favoured", "400 to 425 °C": "self-limited growth, with solid TiC favoured", "450 to 500 °C": "self-limited growth", "525 to 575 °C": "etching", "600 to 650 °C": "etching; a dose converts or removes nearly all of the main solid within reach, so the amounts may depend on that assumed depth"}, "°C": [100, 150, 200, 250, 300, 350, 400], "Ti in a cycle": [0, 0, 0, 0, 0, 0.046, 0.52], "Si in a cycle": [0, 0, 0.028, 0.051, 0.016, 0.084, 0.53], "Ti from the precursor alone, with no sink for its carbon": [0, 0, 0, 0, 0, 0, 0.018], "Ti from the precursor alone, if its residues can form solids, and its carbon graphite, with no barrier": [0, 0, 0, 0, 0, 0, 0.06], "still_changing_in_the_last_cycle": "200 to 325 °C", "C left in broken ligands by its first dose": [16, 21, 21, 21, 21, 21, 20], "at_350_°C_where_the_cycles_give_no_growth": {"left_on_each_nm2": {"Si*": 14, "Ti(cyclo[CCHCHCHCHCH])*": 2.9}, "most_limiting_step": "Ti(C6H6)* → Ti* + C6H6*, in the dose and purge of H2. Its barrier on the bare face is 1.74 eV. Made ten times faster both ways, it raises the growth a few cycles later from 0.046 to 0.29, the most of 33 tried that pile up no residue. Over the last 20 of 200 more cycles the mean growth is 0.29 with that haste, and 0.046 without. It makes a bare adatom, which real growth may not need."}}, "optB88-vdW": {"outcomes": {"50 to 75 °C": "no growth of TiSi, with solid SiC favoured", "100 to 300 °C": "no growth of TiSi, with solid TiC favoured", "325 to 375 °C": "self-limited growth, with solid TiC favoured", "400 to 425 °C": "self-limited growth", "450 °C": "self-limited growth, with solid TiC favoured", "475 to 500 °C": "etching, with solid TiC favoured", "525 to 550 °C": "etching, with solid C favoured; a dose converts or removes nearly all of the main solid within reach, so the amounts may depend on that assumed depth", "575 to 650 °C": "etching; a dose converts or removes nearly all of the main solid within reach, so the amounts may depend on that assumed depth"}, "°C": [100, 150, 200, 250, 300, 350, 400], "Ti in a cycle": [0, 0, 0, 0, 0.046, 0.58, 1.5], "Si in a cycle": [0, 0, 0, 0, 0.046, 0.53, 1.2], "Ti from the precursor alone, with no sink for its carbon": [0, 0, 0, 0, 0, 0.02, 0], "Ti from the precursor alone, if its residues can form solids, and its carbon graphite, with no barrier": [0, 0, 0, 0, 0, 0.062, 0.97], "C left in broken ligands by its first dose": [20, 21, 21, 21, 20, 20, 20], "at_300_°C_where_the_cycles_give_no_growth": {"left_on_each_nm2": {"Cl*": 3.0, "Ti(cyclo[CCHCHCHCHCH])*": 2.9, "Si*": 2.8}, "most_limiting_step": "Ti(C6H6)* → Ti* + C6H6*, in the dose and purge of H2. Its barrier on the bare face is 1.64 eV. Made ten times faster both ways, it raises the growth a few cycles later from 0.046 to 0.32, the most of 35 tried that pile up no residue. Over the last 20 of 200 more cycles the mean growth is 0.31 with that haste, and 0.046 without. It makes a bare adatom, which real growth may not need."}}, "RPBE": {"outcomes": {"50 to 650 °C": "no growth of TiSi"}, "°C": [100, 150, 200, 250, 300, 350, 400], "Ti in a cycle": [0, 0, 0, 0, 0, 0, 0], "Si in a cycle": [0, 0, 0, 0, 0, 0, 0], "Ti from the precursor alone, with no sink for its carbon": [0, 0, 0, 0, 0, 0, 0], "Ti from the precursor alone, if its residues can form solids, and its carbon graphite, with no barrier": [0, 0, 0, 0, 0, 0, 0], "C left in broken ligands by its first dose": [0, 0, 0, 0, 0, 0, 0], "at_400_°C_where_the_cycles_give_no_growth": {"left_on_each_nm2": {"Si*": 0.59}}}, "rev-vdW-DF2, if every adsorbate crowds every other": {"50 to 75 °C": "no growth of TiSi, with solid C favoured", "100 to 375 °C": "no growth of TiSi, with solid TiC favoured", "400 to 525 °C": "self-limited growth, off the film's composition, with solid TiC favoured", "550 °C": "self-limited growth, with solid TiC favoured; a dose converts or removes nearly all of the main solid within reach, so the amounts may depend on that assumed depth", "575 °C": "self-limited growth, off the film's composition, with solid TiC favoured", "600 to 650 °C": "self-limited growth, off the film's composition"}, "rev-vdW-DF2, if a metal atom can join or leave the film with one halogen, as at a kink": {"50 to 175 °C": "no growth of TiSi, with solid TiC favoured", "200 to 225 °C": "no growth of TiSi, with solid SiC favoured", "250 °C": "no growth of TiSi, with solid C favoured", "275 °C": "no growth of TiSi, with solid SiC favoured", "300 to 325 °C": "no growth of TiSi, with solid C favoured", "350 °C": "no growth of TiSi, with solid TiC favoured", "375 to 400 °C": "no growth of TiSi, with solid C favoured", "425 to 500 °C": "self-limited growth, off the film's composition, with solid C favoured", "525 to 575 °C": "no growth of TiSi, with solid C favoured", "600 °C": "etching, with solid C favoured; a dose converts or removes nearly all of the main solid within reach, so the amounts may depend on that assumed depth", "625 to 650 °C": "etching; a dose converts or removes nearly all of the main solid within reach, so the amounts may depend on that assumed depth"}}, "one_simulated_cycle": {"about": "Cycle 26 of rev-vdW-DF2's simulation at 400 °C, on each nm². Only the largest amounts are given.", "doses": [{"dose": "Ti(C6H6)2", "gases_given_off_less_taken_up": {"H2(g)": 0.72, "Ti(C6H6)2(g)": -0.25, "C2H2(g)": 0.0094}, "left_after_its_purge": {"Ti(cyclo[CCHCHCHCHCH])*": 2.5, "CCC*": 0.62, "Si*": 0.45, "CCHCHCHCC*": 0.15}, "change_in_solids": {"TiSi(s)": -0.04}}, {"dose": "SiCl4", "gases_given_off_less_taken_up": {"SiCl4(g)": -2.0, "SiCl2(g)": 1.8, "HCl(g)": 0.34, "TiCl4(g)": 0.011, "SiHCl3(g)": 0.0081}, "left_after_its_purge": {"Cl*": 4.1, "Ti(cyclo[CCHCHCHCHCH])*": 2.5, "CCC*": 0.76, "Si*": 0.43, "CCHCHCHCC*": 0.16}, "change_in_solids": {"TiSi(s)": 0.76, "Ti5Si4(s)": -0.15, "TiSi2(s)": 0.041}}, {"dose": "H2", "gases_given_off_less_taken_up": {"HCl(g)": 4.1, "H2(g)": -3.2, "C6H6(g)": 0.45, "CH4(g)": 0.16, "C2H4(g)": 0.053, "C2H2(g)": 0.011}, "left_after_its_purge": {"Ti(cyclo[CCHCHCHCHCH])*": 2.3, "Si*": 0.47, "CCC*": 0.34}, "change_in_solids": {"TiSi(s)": -0.52, "Ti5Si4(s)": 0.14, "TiSi2(s)": -0.04}}]}, "simulated_window_up_to_400_°C": {"rev-vdW-DF2": "none", "r²SCAN+rVV10": "none", "optB88-vdW": "400 °C", "RPBE": "none", "agreement": "The functionals disagree on whether there is one.", "rev-vdW-DF2, if every adsorbate crowds every other": "none", "rev-vdW-DF2, if a metal atom can join or leave the film with one halogen, as at a kink": "none", "what the precursor's own deposition leaves of each window if its carbon can also become graphite with no barrier": {"optB88-vdW": "none"}, "self-limited growth, without the window's other conditions": {"rev-vdW-DF2": "400 °C", "r²SCAN+rVV10": "375 to 400 °C", "optB88-vdW": "325 to 400 °C", "RPBE": "none"}}}